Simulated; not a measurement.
{"formula": "BaInSiH", "space_group": "P3m1", "property": "band gap", "method": {"name": "HSE06, without phonons or spin–orbit coupling, but for the values that name the coupling", "program": "dft", "known_error": "In our tests on 27 semiconductors to which it gave under 1 eV, HSE06 missed the measured gap by 0.2 eV on average."}, "notes": ["In our tests on 16 gaps under 4 eV, HSE06 with the coupling was 0.2 eV narrower than measured on average, and it can be 1 eV narrower in an ionic crystal."], "values": {"band_gap_eV": 0.97, "gap_type": "indirect", "valence_top_at": "A", "conduction_bottom_at": "M", "least_direct_gap_eV": 1.4, "least_direct_gap_at": "A", "band_gap_with_spin_orbit_eV": 0.91}, "structure": {"cell": {"a": 4.499, "c": 5.351}, "sites": [["Ba", "1a", 0, 0, 0], ["In", "1b", "1/3", "2/3", 0.4682], ["Si", "1c", "2/3", "1/3", 0.5671], ["H", "1b", "1/3", "2/3", 0.1016]], "relaxed_in": "r²SCAN", "starting_structure": "a calculated one, made by putting other elements into a structure from the Materials Project or the Crystallography Open Database and relaxing it with the learned potential PET-OMat"}, "ground_state": {"method": "r²SCAN", "program": "dft", "energy_above_hull_meV_per_atom": 12, "band_gap_eV": 0.8, "magnetic_order": "none"}, "notes_on_the_results": {"notes": ["The gap with spin–orbit coupling is HSE06's, less the 0.06 eV that the coupling takes from the gap in r²SCAN on this structure."]}, "run_times": {"this_property": ["HSE06 single point with band energies (4 atoms, 144 k-points, bands at 1 k-point): 5 s on 16 vCPUs (AMD EPYC).", "r²SCAN+SOC single point with band energies (4 atoms, 144 k-points, with a search for the band edges over many further k-points): 4 s on 16 vCPUs (AMD EPYC).", "Together these used 2.4 vCPU-minutes.", "Of these, the runs added for a study of the band edges with spin–orbit coupling (methods run: r²SCAN+SOC) used 64 vCPU-seconds.", "A calculation may also rest on runs that weren't added for it."]}}